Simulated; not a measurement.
{"formula": "C7H7FN2S", "space_group": "P2_1/c", "property": "spin–orbit splittings at the band edges", "method": {"name": "r²SCAN with spin–orbit coupling", "program": "dft", "known_error": "In our tests on 11 semiconductors with no atom heavier than tellurium, r²SCAN's split-off energies were typically 5% under the measured ones (in Carrier and Wei, arXiv:cond-mat/0403409), while its gaps are usually too narrow, and its spin splittings have had only one test against measurement (Sakano et al., arXiv:1205.3005)."}, "notes": ["The bands, and so the gap, were made self-consistent with spin–orbit coupling, with no atom moved.", "The crystal has an inversion, which with time reversal keeps every level twofold, so no band's spins are split.", "Coordinates of k are in the reciprocal axes of the conventional cell.", "The remaining notes are on the crystal's structure and ground state.", "In a crystal of molecules, the gap in r²SCAN+rVV10 was typically 35 to 45% narrower than by G₀W₀ in our tests."], "values": {"r²SCAN_gap_without_the_coupling_eV": 3.67, "r²SCAN_gap_with_the_coupling_eV": 3.67, "valence_top_at": "Γ", "conduction_bottom_at": "near k = (0.5, 0.25, 0)", "valence_spin_splitting_meV": 0, "valence_spin_splitting_coefficient_α_eV_Å": 0, "conduction_spin_splitting_meV": 0, "conduction_spin_splitting_coefficient_α_eV_Å": 0}, "structure": {"cell": {"a": 9.007, "b": 9.672, "c": 8.458, "beta": 94.44}, "sites": [["C", "4e", 0.0677, 0.2516, 0.3877], ["C", "4e", 0.1179, 0.1171, 0.399], ["C", "4e", 0.151, 0.1458, 0.9687], ["C", "4e", 0.2492, 0.08, 0.487], ["C", "4e", 0.2842, 0.179, 0.0541], ["C", "4e", 0.322, 0.6319, 0.1337], ["C", "4e", 0.3342, 0.1851, 0.5616], ["H", "4e", 0.036, 0.7254, 0.6807], ["H", "4e", 0.1124, 0.0396, 0.9631], ["H", "4e", 0.2757, 0.6188, 0.8966], ["H", "4e", 0.3145, 0.0388, 0.7753], ["H", "4e", 0.3455, 0.6173, 0.3738], ["H", "4e", 0.3514, 0.0994, 0.1149], ["H", "4e", 0.4399, 0.161, 0.626], ["N", "4e", 0.289, 0.5611, 0.9976], ["N", "4e", 0.3386, 0.563, 0.2698], ["S", "4e", 0.3413, 0.6932, 0.6304], ["F", "4e", 0.0369, 0.0161, 0.3236]], "relaxed_in": "r²SCAN+rVV10", "starting_structure": "a measured one from the Crystallography Open Database"}, "ground_state": {"method": "r²SCAN+rVV10", "program": "dft", "energy_above_hull_meV_per_atom": 231, "magnetic_order": "none"}, "notes_on_the_results": {"notes": ["Without the coupling, neither edge is a threefold level that lies clear of the other bands, so no split-off energy is given.", "The remaining notes are on the crystal's structure and ground state.", "Its volume ends 8% smaller than in the measured structure from which it began. The calculation leaves out thermal and zero-point expansion."]}, "run_times": {"this_property": ["r²SCAN single point, 2 runs (72 atoms): 9 s (16 k-points) and 19 s (60 k-points) on 16 vCPUs (Intel Xeon).", "r²SCAN single point with band energies, 3 runs (72 atoms, 16 k-points): from 27 s (bands at 30 k-points) to 57 s (bands at 69 k-points) on 16 vCPUs (Intel Xeon), summing to 1.9 min.", "r²SCAN+SOC single point with band energies (72 atoms, 16 k-points, with a search for the band edges over many further k-points): 39 s on 16 vCPUs (Intel Xeon).", "Together these used 49 vCPU-minutes."]}}